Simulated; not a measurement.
{"formula": "Ba4Mo3O10", "space_group": "I4/mmm", "property": "magnetic ground state among collinear orders", "method": {"name": "r²SCAN", "program": "dft", "known_error": "On oxides and halides that come out as metals without a U in our tests, it told rightly whether a magnet has a net moment or is an antiferromagnet in 25 of 44, and gave moments to 32 of 38 that have no magnetic order. Its competing phases and elements may have used any of our builds. Put on one zero, their energies agreed within 0.13 meV per atom in nine of ten, but about one magnetic run in fifty ended in another state."}, "notes": ["The moments are spins alone, and a site's is that within a sphere whose radius is about 0.4 of its atom's shortest bond. That holds only a third to three quarters of a 4d or 5d ion's spin.", "A label such as Mo1 counts that element's sites, in the structure's order.", "Without a U, r²SCAN can turn an insulating oxide or halide with moments into a metal.", "r²SCAN can give a metal moments that are too large, or that the real one lacks, and can choose the wrong order."], "caution": "Some of these results are doubtful; see the notes after them.", "values": {"magnetic_order": "antiferromagnetic", "kind_of_order_is_decided_in_this_method": true, "net_moment_μB_per_formula_unit": 0.0, "site_moments_μB": {"Mo1": [0.74, -0.74], "Mo2": [0.9, -0.9], "O3": [0.05, -0.05]}, "list_of_orders": [{"order": "the ground state's order (spins opposed in half of the Mo1–Mo1 pairs at 4.05 Å, half of the Mo2–Mo2 pairs at 4.05 Å, all of the Mo1–Mo2 pairs at 4.07 Å and half of the Mo2–Mo2 pairs at 7.26 Å)", "energy_meV_per_magnetic_atom": -43}, {"order": "spins opposed in all of the Mo1–Mo1 pairs at 4.05 Å, all of the Mo2–Mo2 pairs at 4.05 Å, none of the Mo1–Mo2 pairs at 4.07 Å and half of the Mo2–Mo2 pairs at 7.26 Å", "energy_meV_per_magnetic_atom": -37}, {"order": "spins opposed in half of the Mo1–Mo1 pairs at 4.05 Å, half of the Mo2–Mo2 pairs at 4.05 Å, none of the Mo1–Mo2 pairs at 4.07 Å and half of the Mo2–Mo2 pairs at 7.26 Å", "energy_meV_per_magnetic_atom": -16.2}, {"order": "spins opposed in none of the Mo1–Mo1 pairs at 4.05 Å, none of the Mo2–Mo2 pairs at 4.05 Å, all of the Mo1–Mo2 pairs at 4.07 Å and none of the Mo2–Mo2 pairs at 7.26 Å", "energy_meV_per_magnetic_atom": 0}]}, "structure": {"cell": {"a": 4.046, "c": 29.723}, "sites": [["Ba", "4e", 0, 0, 0.2971], ["Ba", "4e", 0, 0, 0.4316], ["Mo", "2a", 0, 0, 0], ["Mo", "4e", 0, 0, 0.1375], ["O", "4c", 0, 0.5, 0], ["O", "4e", 0, 0, 0.0678], ["O", "4e", 0, 0, 0.2064], ["O", "8g", 0, 0.5, 0.1373]], "relaxed_in": "r²SCAN", "starting_structure": "a calculated one from the Alexandria database"}, "ground_state": {"method": "r²SCAN", "program": "dft", "energy_above_hull_meV_per_atom": 2}, "notes_on_the_results": {"notes": ["By their coarse meshes of k-points, the list's energies can be several meV off.", "Spins are opposed in half of the Mo1–Mo1 pairs at 4.05 Å and in half of the Mo2–Mo2 pairs at 4.05 Å. The pairs that O bridges at over 140° are Mo–O–Mo at 4.05 Å (180°), half opposed; and Mo–O–Mo at 4.09 Å (180°), all opposed.", "This is the lowest state found from ten collinear starts. The list's distances and energies, per Mo, are from rougher runs with fewer k-points, on the structure relaxed from parallel spins. With the two compared states relaxed and with the full k-points, this state lies 50 meV per Mo below the state that parallel spins led to. Some spins of a parallel start turned over by themselves, so there is no relaxed parallel state to compare with. The list leaves out further states, from −0.6 up.", "In its magnetic order, a distortion strains the crystal by up to 0.7%, which is averaged out in the structure that is given."]}}